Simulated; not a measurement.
{"material": "amorphous SiO₂/largely crystalline HfO₂ with an oxide layer of 75% B and 25% Lu", "family": "dipole layers between amorphous silica and largely crystalline hafnia", "design": {"dopant": "Lu", "codopant": "B", "share": 75}, "added_cations_1e14_per_cm2": {"B": 5.44, "Lu": 1.81}, "method": "Learned potentials made this structure. NEP89 quenched the two films, and PET-MAD relaxed them, and then, with every mass set to 25 u, melted the middle of the stack at 5000 K, held it at 3200 K for 4.5 ps, cooled it to 1400 K in 9 ps and then to 100 K, and relaxed it. r²SCAN at 500 eV (PAW, Γ point, dipole correction) then relaxed it for up to 12 steps, towards 0.12 eV/Å. Atoms tagged 0 stayed where the potentials put them, and those tagged 2 moved as one body. The undoped stacks' and crystalline oxides' values were calculated beforehand in the DFT code, with the same PAW files. A threshold shift is the vacuum step of a blank, which is the same stack with a layer of HfO₂, less this stack's.", "check_against_measurements": "This method missed its check: for six elements, differences between mean shifts were 0.32 V off, where 0.25 was allowed and predicting no change gives 0.44. That supports a large change's direction, and not its size. The other quantities are unchecked. No measured shift was compared for B. No measured shift was compared for Lu.", "limits": "There is no silicon channel, gate metal or fixed charge, and the layer was put at the interface by hand. The potentials have no explicit long-range electrostatics. PET-MAD's energies favour large dipoles more than r²SCAN's do, so it probably exaggerates differences between layers. The slab's free faces can set its gap. The melt's height is fixed by an assumed volume for each oxide, which the added thickness mostly repeats.", "note": "This is one small glass. Its step scatters from glass to glass by 0.6 to 1.2 V, depending on the layer, so only the mean of many is a prediction. A state's shares are as the DFT code divides it among the atoms, and another division would give other shares.", "zero_of_the_shifts": "The blank only adds HfO₂ to HfO₂, which should shift nothing, yet its vacuum step lies 0.26 ± 0.05 V from that of the stack with no layer, for an unknown cause. So the zero of these shifts is unsure by about that much, and those from the blank were mostly more negative than the measured ones. This layer's mean shift is negative from the blank and positive from the stack with no layer, so the calculation doesn't show which way it moves a threshold.", "threshold_shift_of_all_cells_V": {"mean": -0.133, "standard_error": 0.079, "cells": 128, "mean_from_the_stack_with_no_layer": 0.132}, "r2SCAN": {"vacuum_step_hafnia_less_silica_eV": -1.365, "slab_gap_eV": 4.364, "highest_filled_state_shares": {"O": 0.93, "Si": 0.0, "Hf": 0.02, "B": 0.02, "Lu": 0.02}, "lowest_empty_state_shares": {"O": 0.37, "Si": 0.0, "Hf": 0.63, "B": 0.0, "Lu": 0.0}, "threshold_shift_V": -0.411, "largest_force_left_eV_per_angstrom": 0.088, "dopants": {"B": {"effective_coordination_number": 3.13, "oxygen_bond_angstrom": 1.389, "share_of_its_oxygens_on_Si": 0.2, "share_of_its_oxygens_on_Hf": 0.53}, "Lu": {"effective_coordination_number": 5.53, "oxygen_bond_angstrom": 2.225, "share_of_its_oxygens_on_Si": 0.44, "share_of_its_oxygens_on_Hf": 0.44}}, "Si_O_Si_bridges": 43, "oxygens_on_one_Si": 10, "O_O_bonds": 0}, "structure_from_the_learned_potentials": {"cell_angstrom": [10.5, 10.5, 29.0], "elements": "O O Si O Si Si Si O O O O Si O O O O O O O Si O Si O Si O Si Si O O Si O Si O O O O O Si O O Si O Si Si O O Si O O O O Si Si O O O Si O Si O O O O O O O O Si O Si Si O O O O O Hf O O Hf Hf Hf O O Hf O O O O O Hf O O Hf Hf Hf Hf O O O O O Hf O Hf O O O Hf O O O O O O O Hf Hf Hf Hf Hf O Hf Hf O O O O O O Hf O O Hf O O O Hf O O Hf O O O O O B O B O O O B O B O O B O O Lu Lu B O", "tags": "10101110010010010110101010010010010000111011101000000100111001110110001011212111111121122221121212111121122121122222111111212111111121111221111111111111111111111111", "positions_angstrom": [[3.602, 1.342, 9.999], [4.858, 1.587, 7.601], [5.116, 7.016, 9.442], [4.294, 5.002, 6.679], [0.81, 2.91, 11.166], [3.008, 1.979, 11.355], [3.275, 3.326, 16.31], [9.667, 4.363, 6.084], [8.791, 8.791, 8.227], [2.345, 3.444, 11.0], [9.619, 6.216, 7.747], [8.195, 3.984, 6.704], [4.374, 6.478, 10.778], [8.882, 0.385, 5.132], [7.023, 5.058, 6.348], [10.287, 2.93, 9.917], [2.601, 3.229, 5.868], [3.41, 2.078, 15.149], [7.647, 2.384, 10.405], [2.325, 1.642, 5.968], [2.064, 7.655, 11.252], [7.65, 1.052, 5.978], [10.454, 8.902, 12.165], [9.894, 7.629, 8.483], [4.412, 8.982, 11.627], [5.708, 5.776, 6.936], [1.197, 8.036, 6.208], [6.307, 6.62, 14.26], [0.794, 8.129, 7.805], [0.125, 5.529, 6.653], [6.172, 8.156, 9.944], [8.999, 10.402, 8.233], [2.305, 1.253, 7.572], [5.135, 3.781, 14.161], [0.942, 1.291, 5.226], [7.701, 0.554, 7.53], [5.988, 5.991, 8.524], [3.509, 1.893, 8.478], [6.666, 10.465, 11.1], [8.84, 4.875, 13.72], [4.751, 2.215, 14.014], [0.524, 9.231, 5.355], [6.028, 8.995, 11.342], [3.589, 7.539, 11.768], [0.049, 6.227, 12.242], [8.339, 3.732, 8.301], [0.45, 7.59, 11.436], [3.242, 3.494, 8.488], [4.696, 9.592, 7.044], [5.389, 7.23, 6.274], [7.774, 2.646, 5.925], [4.857, 0.524, 6.343], [4.173, 8.086, 6.952], [8.717, 4.713, 10.956], [3.883, 7.493, 8.446], [3.593, 0.827, 5.36], [8.709, 3.48, 9.858], [1.37, 5.867, 17.214], [9.641, 4.913, 12.304], [1.544, 5.079, 7.313], [6.196, 0.616, 5.445], [8.695, 1.093, 12.429], [5.975, 1.255, 14.306], [10.168, 7.402, 10.032], [0.556, 6.672, 5.587], [9.029, 0.309, 9.817], [0.096, 3.596, 12.415], [10.387, 0.167, 5.712], [2.803, 8.039, 6.091], [2.924, 4.26, 7.083], [7.997, 0.893, 10.979], [10.269, 0.291, 7.323], [4.93, 2.75, 20.54], [8.362, 1.01, 20.999], [5.972, 4.495, 22.044], [1.607, 9.947, 14.514], [1.697, 6.242, 23.021], [2.448, 6.156, 21.168], [6.889, 5.254, 17.449], [1.732, 6.169, 19.135], [4.327, 7.57, 15.101], [6.267, 9.475, 17.396], [5.202, 8.064, 18.267], [8.411, 8.002, 21.06], [9.382, 0.993, 22.799], [7.405, 2.729, 19.216], [5.28, 0.659, 17.73], [5.97, 0.995, 22.051], [8.168, 2.743, 23.145], [3.026, 7.993, 22.982], [6.86, 6.247, 21.426], [0.357, 0.794, 19.863], [9.034, 9.852, 14.547], [1.697, 9.739, 23.024], [3.892, 8.065, 21.117], [6.86, 2.744, 21.426], [1.423, 2.372, 19.256], [8.166, 6.237, 23.141], [7.126, 6.46, 19.515], [0.321, 7.615, 19.503], [2.844, 0.938, 19.385], [9.176, 5.898, 18.065], [9.384, 4.493, 22.786], [2.161, 2.585, 17.272], [6.349, 2.266, 17.512], [3.022, 0.991, 22.972], [10.445, 2.735, 22.082], [4.911, 6.28, 20.599], [6.86, 9.745, 21.429], [8.42, 4.426, 20.971], [9.804, 9.546, 18.447], [8.165, 9.739, 23.152], [10.444, 6.24, 22.085], [10.444, 9.739, 22.094], [5.969, 7.995, 22.053], [0.657, 4.488, 23.858], [3.949, 4.493, 21.128], [3.92, 0.99, 21.077], [8.821, 7.857, 19.041], [9.133, 4.176, 19.072], [5.284, 6.165, 18.43], [7.275, 3.071, 15.899], [9.382, 7.993, 22.794], [6.266, 4.873, 15.424], [3.024, 4.495, 22.97], [4.779, 6.063, 16.331], [3.532, 5.006, 19.048], [2.384, 9.665, 21.157], [2.457, 4.53, 15.604], [4.77, 3.51, 16.906], [1.571, 0.984, 15.857], [4.896, 9.765, 20.643], [0.656, 0.993, 23.868], [8.926, 0.736, 18.981], [7.824, 7.614, 17.214], [2.439, 8.007, 15.58], [9.901, 2.488, 18.314], [1.696, 2.74, 23.019], [0.656, 7.987, 23.866], [8.464, 7.596, 14.133], [1.365, 9.544, 19.189], [0.584, 4.391, 19.563], [8.365, 5.614, 15.802], [2.414, 2.869, 21.076], [7.794, 0.718, 17.105], [1.521, 10.274, 17.34], [9.363, 8.544, 14.54], [2.81, 7.958, 19.287], [7.177, 7.519, 13.665], [1.419, 1.389, 11.653], [5.514, 9.039, 15.621], [3.979, 1.868, 12.601], [8.08, 6.175, 17.126], [7.41, 9.65, 19.345], [1.382, 8.645, 15.047], [0.198, 5.12, 15.235], [6.796, 8.27, 12.577], [1.319, 5.22, 16.047], [10.434, 1.554, 15.004], [3.699, 7.108, 13.292], [0.04, 0.208, 13.074], [8.072, 1.266, 14.85], [9.381, 5.262, 14.951], [0.119, 8.091, 14.97]]}, "structure_after_r2SCAN": {"cell_angstrom": [10.5, 10.5, 29.0], "elements": "O O Si O Si Si Si O O O O Si O O O O O O O Si O Si O Si O Si Si O O Si O Si O O O O O Si O O Si O Si Si O O Si O O O O Si Si O O O Si O Si O O O O O O O O Si O Si Si O O O O O Hf O O Hf Hf Hf O O Hf O O O O O Hf O O Hf Hf Hf Hf O O O O O Hf O Hf O O O Hf O O O O O O O Hf Hf Hf Hf Hf O Hf Hf O O O O O O Hf O O Hf O O O Hf O O Hf O O O O O B O B O O O B O B O O B O O Lu Lu B O", "tags": "10101110010010010110101010010010010000111011101000000100111001110110001011212111111121122221121212111121122121122222111111212111111121111221111111111111111111111111", "positions_angstrom": [[3.533, 1.306, 9.985], [4.858, 1.587, 7.601], [5.102, 6.997, 9.436], [4.294, 5.002, 6.679], [0.716, 2.903, 11.165], [2.884, 1.926, 11.321], [2.96, 3.333, 16.25], [9.667, 4.363, 6.084], [8.791, 8.791, 8.227], [2.255, 3.411, 10.99], [9.619, 6.216, 7.747], [8.195, 3.984, 6.704], [4.34, 6.446, 10.751], [8.882, 0.385, 5.132], [7.023, 5.058, 6.348], [10.209, 2.906, 9.911], [2.601, 3.229, 5.868], [3.128, 2.101, 15.08], [7.545, 2.399, 10.361], [2.325, 1.642, 5.968], [1.982, 7.603, 11.129], [7.65, 1.052, 5.978], [10.4, 8.86, 12.14], [9.894, 7.629, 8.483], [4.296, 8.959, 11.543], [5.708, 5.776, 6.936], [1.197, 8.036, 6.208], [6.124, 6.602, 14.135], [0.794, 8.129, 7.805], [0.125, 5.529, 6.653], [6.137, 8.148, 9.932], [8.999, 10.402, 8.233], [2.305, 1.253, 7.572], [4.924, 3.731, 14.054], [0.942, 1.291, 5.226], [7.701, 0.554, 7.53], [5.988, 5.991, 8.524], [3.509, 1.893, 8.478], [6.518, 10.494, 11.019], [8.611, 4.882, 13.599], [4.499, 2.175, 14.007], [0.524, 9.231, 5.355], [5.917, 9.013, 11.296], [3.493, 7.507, 11.678], [-0.008, 6.189, 12.233], [8.339, 3.732, 8.301], [0.387, 7.545, 11.415], [3.242, 3.494, 8.488], [4.696, 9.592, 7.044], [5.389, 7.23, 6.274], [7.774, 2.646, 5.925], [4.857, 0.524, 6.343], [4.173, 8.086, 6.952], [8.648, 4.725, 10.904], [3.883, 7.493, 8.446], [3.593, 0.827, 5.36], [8.644, 3.474, 9.85], [1.01, 5.927, 17.075], [9.538, 4.908, 12.266], [1.544, 5.079, 7.313], [6.196, 0.616, 5.445], [8.504, 1.084, 12.397], [5.682, 1.196, 14.401], [10.09, 7.363, 10.027], [0.556, 6.672, 5.587], [8.96, 0.315, 9.822], [-0.02, 3.577, 12.406], [10.387, 0.167, 5.712], [2.803, 8.039, 6.091], [2.924, 4.26, 7.083], [7.862, 0.902, 10.921], [10.269, 0.291, 7.323], [4.473, 2.69, 20.413], [7.893, 0.945, 20.873], [5.507, 4.436, 21.908], [1.4, 9.953, 14.451], [1.232, 6.182, 22.885], [2.012, 6.108, 21.04], [6.606, 5.172, 17.337], [1.293, 6.133, 19.012], [4.11, 7.537, 15.008], [5.894, 9.428, 17.276], [4.792, 7.968, 18.045], [7.943, 7.941, 20.933], [8.917, 0.934, 22.663], [6.967, 2.635, 19.078], [4.895, 0.601, 17.564], [5.505, 0.936, 21.915], [7.703, 2.684, 23.009], [2.562, 7.934, 22.846], [6.395, 6.188, 21.29], [-0.086, 0.767, 19.767], [8.841, 9.809, 14.459], [1.232, 9.68, 22.888], [3.436, 7.998, 20.98], [6.396, 2.685, 21.29], [0.986, 2.336, 19.132], [7.701, 6.178, 23.005], [6.706, 6.392, 19.384], [-0.098, 7.584, 19.438], [2.39, 0.886, 19.261], [8.846, 5.885, 17.99], [8.919, 4.434, 22.65], [1.821, 2.592, 17.179], [6.002, 2.184, 17.33], [2.558, 0.932, 22.836], [9.981, 2.676, 21.946], [4.474, 6.222, 20.444], [6.396, 9.686, 21.293], [7.96, 4.353, 20.825], [9.391, 9.501, 18.35], [7.701, 9.68, 23.016], [9.98, 6.181, 21.949], [9.979, 9.68, 21.958], [5.505, 7.936, 21.917], [0.192, 4.429, 23.722], [3.495, 4.441, 20.994], [3.466, 0.925, 20.954], [8.429, 7.813, 18.937], [8.679, 4.131, 18.928], [4.917, 6.079, 18.266], [7.041, 3.04, 15.792], [8.918, 7.934, 22.658], [6.058, 4.838, 15.281], [2.56, 4.436, 22.834], [4.542, 5.972, 16.159], [3.094, 4.957, 18.9], [1.941, 9.617, 21.032], [2.183, 4.554, 15.55], [4.458, 3.481, 16.846], [1.288, 0.989, 15.783], [4.446, 9.705, 20.494], [0.192, 0.934, 23.732], [8.512, 0.691, 18.876], [7.466, 7.552, 17.098], [2.258, 8.028, 15.514], [9.477, 2.442, 18.187], [1.231, 2.681, 22.883], [0.191, 7.928, 23.73], [8.304, 7.54, 14.08], [0.944, 9.515, 19.076], [0.129, 4.357, 19.432], [8.123, 5.57, 15.713], [1.954, 2.818, 20.945], [7.436, 0.632, 16.972], [1.082, 10.28, 17.234], [9.187, 8.507, 14.482], [2.381, 7.922, 19.148], [7.015, 7.51, 13.601], [1.288, 1.363, 11.616], [5.304, 9.009, 15.45], [3.818, 1.762, 12.579], [7.773, 6.133, 17.025], [6.984, 9.59, 19.216], [1.19, 8.654, 14.989], [-0.052, 5.12, 15.077], [6.675, 8.334, 12.555], [1.027, 5.249, 15.927], [10.176, 1.552, 14.904], [3.514, 7.079, 13.204], [-0.144, 0.184, 13.004], [7.836, 1.213, 14.768], [9.127, 5.264, 14.841], [-0.06, 8.078, 14.926]]}, "run_times": ["melt and quench of 2 cells with the learned potential PET-MAD, 64 runs (164 atoms): 1,990 to 3,538 s each on 4 vCPUs (AMD EPYC, Intel Xeon).", "r²SCAN relaxation, 128 runs (164 atoms): 103 to 1,039 s each on 16 vCPUs (AMD EPYC, Intel Xeon).", "HSE06 single point, 4 runs (164 atoms): 439 to 869 s each on 16 vCPUs (AMD EPYC, Intel Xeon)."]}